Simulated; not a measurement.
{"formula": "Y10Ge3Si3", "space_group": "P-62m", "property": "electric field gradients and quadrupole couplings", "method": {"name": "r²SCAN", "program": "dft", "known_error": "In our tests on 74 crystals, 83 quadrupole couplings of various elements lay typically 10% from the measured ones, and within 25% four times in five, though small ones can be far off."}, "notes": ["The gradients are for atoms at rest. Vzz is the tensor's principal value of largest size. A coupling is the size of eQVzz/h, for the isotope's tabulated quadrupole moment Q (Stone, IAEA, INDC(NDS)-0833, 2021). A site's number counts its element's sites in the structure's order."], "caution": "Some of these results are doubtful; see the notes after them.", "values": {"sites": {"Y1": {"Vzz_1e21_V_per_m2": -5.78, "asymmetry": 0.59}, "Y2": {"Vzz_1e21_V_per_m2": -6.6, "asymmetry": 0.66}, "Y3": {"Vzz_1e21_V_per_m2": 0.43, "asymmetry": 0.0}, "Ge": {"Vzz_1e21_V_per_m2": 7.89, "asymmetry": 0.09, "Vzz_axis": "along c", "isotope": "73Ge", "quadrupole_coupling_size_MHz": 37.4, "highest_NQR_line_MHz": 6.23}, "Si": {"Vzz_1e21_V_per_m2": 2.95, "asymmetry": 0.03}}}, "structure": {"cell": {"a": 8.475, "c": 6.421}, "sites": [["Y", "3f", 0.2433, 0, 0], ["Y", "3g", 0.7569, 0, 0.5], ["Y", "4h", "1/3", "2/3", 0.2523], ["Ge", "3f", 0.6064, 0, 0], ["Si", "3g", 0.3934, 0, 0.5]], "relaxed_in": "r²SCAN", "starting_structure": "a calculated one from the Materials Project"}, "ground_state": {"method": "r²SCAN", "program": "dft", "energy_above_hull_meV_per_atom": 0, "magnetic_order": "none"}, "notes_on_the_results": {"notes": ["By Löwdin's projections, Ge's p orbital along the axis of Vzz holds 1.06 electrons, and the two across it 1.16 each on average. These counts move charge from anions to cations, so they compare only between sites with like neighbours, and to about 0.03 electron. In our tests an imbalance of under 0.2 electron followed the gradient poorly.", "At Y1, Y2, Y3 and Si, a coarser mesh of k-points may change the gradient by up to a quarter, or by 0.04 × 10²¹ V/m² where it is small."]}, "run_times": {"this_property": ["r²SCAN single point with electric field gradients (16 atoms, 640 k-points): 23 s on 16 vCPUs (AMD EPYC).", "r²SCAN single point with electric field gradients (16 atoms, 288 k-points): 41 s on 4 vCPUs (AMD EPYC).", "r²SCAN single point (16 atoms, 288 k-points): 54 s on 4 vCPUs (AMD EPYC).", "Together these used 12 vCPU-minutes."]}}